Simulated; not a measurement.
{"formula": "C4H18N2O9P2", "space_group": "P-1", "property": "relaxed structure and formation energy", "method": {"name": "r²SCAN+rVV10", "program": "dft", "known_error": "On molecular and organic crystals with hydrogen in our tests, none with a Hubbard U, it put 14 formation energies 0.1 eV per atom below their measured enthalpies, and made volumes 5% too small, on average. Its competing phases and elements may have used any of our builds. Put on one zero, their energies agreed within 0.13 meV per atom in nine of ten, but about one magnetic run in fifty ended in another state."}, "notes": ["The hull is built from a list of measured and predicted phases of these elements, in the same method. Most of those were relaxed by a learned potential and then loosely by DFT, which in a few left the potential's cell as it was.", "The formation energy leaves out zero-point energy, which matters with so much hydrogen, and in our tests those of compounds rich in N–H bonds lay 0.06 to 0.19 eV per atom below their measured enthalpies.", "The cohesive energy is relative to free atoms, and not to free molecules.", "An organic compound can lie far above the hull and still keep, since its bonds change only over high barriers.", "The groups are judged by their atoms' distances, and leave out bonds to metals.", "A label such as C1 counts that element's sites, in the structure's order.", "The formation energy is relative to graphite, H₂ molecules, black P (measured enthalpies usually start from red P or else from white P, which lies higher), O₂ molecules and N₂ molecules.", "Our list of phases has no other structure of this formula, so none was compared.", "In a crystal of molecules, the gap in r²SCAN+rVV10 was typically 35 to 45% narrower than by G₀W₀ in our tests."], "values": {"formation_energy_eV_per_atom": -0.934, "energy_above_hull_meV_per_atom": 83, "cohesive_energy_eV_per_atom": 4.23, "band_gap_eV": 6.09, "gap_is_direct": true, "least_direct_gap_eV": 6.09, "density_g_per_cm3": 1.73, "volume_Å3_per_atom": 8.25, "magnetic_order": "none", "covalent_groups_of_non_metals_per_formula_unit": {"C2H8NO": 2, "H2P2O7": 1}, "dimensions_of_bonding": 0, "is_polar": false, "nearest_neighbours_Å": {"H–O": 0.98, "H–N": 1.03, "C–H": 1.09, "P–O": 1.49}, "neighbours": {"C1 and C3": "2 H at 1.09 Å (109° apart), 1 N at 1.48 to 1.49 Å and 1 C at 1.51 Å (N–C–C 110°)", "C2 and C4": "2 H at 1.10 Å (108 to 109° apart), 1 O at 1.42 Å and 1 C at 1.51 Å (O–C–C 108°)", "H1, H2, H3, H4, H5, H6, H7 and H8": "1 C at 1.09 to 1.10 Å", "H9, H11, H14 and H16": "1 O at 0.98 to 1.02 Å, facing 1 O at 1.51 to 1.74 Å (O–H···O 170 to 177°)", "H10 and H12": "1 N at 1.04 to 1.05 Å, facing 1 O at 1.71 to 1.74 Å (N–H···O 168 to 174°)", "H13, H15 and H17": "1 N at 1.04 Å, facing 1 O at 1.76 to 1.83 Å (N–H···O 163 to 172°)", "H18": "1 N at 1.03 Å, facing 1 O at 2.03 Å (N–H···O 167°)", "P1 and P2": "4 O at 1.49 to 1.63 Å", "O1 and O7": "1 H at 1.02 Å and 1 P at 1.56 to 1.57 Å", "O2, O4, O6 and O8": "1 P at 1.49 to 1.52 Å", "O3 and O5": "1 H at 0.98 to 0.99 Å and 1 C at 1.42 Å", "O9": "2 P at 1.62 and 1.63 Å (130° apart)", "N1 and N2": "3 H at 1.03 to 1.05 Å and 1 C at 1.48 to 1.49 Å"}, "lowest_mixture_of_other_formulas": [{"formula": "NH4H2PO4", "space_group": "Fdd2", "share_of_atoms": 0.686, "formation_energy_eV_per_atom": -1.296, "structure_is_from": "the Materials Project"}, {"formula": "CH4", "space_group": "I-43m", "share_of_atoms": 0.143, "formation_energy_eV_per_atom": -0.258, "structure_is_from": "the Materials Project"}, {"formula": "H2O", "space_group": "R-3", "share_of_atoms": 0.086, "formation_energy_eV_per_atom": -1.067, "structure_is_from": "the Materials Project"}, {"formula": "C", "share_of_atoms": 0.086}], "energy_above_that_mixture_meV_per_atom": 83}, "measured": ["Measured at an unlisted temperature: a = 8.151 Å, b = 8.772 Å, c = 9.003 Å, α = 94.14°, β = 93.16° and γ = 107.82° (European Journal of Solid State and Inorganic Chemistry 29, 411, 1992; COD 2000067). The relaxed volume is 5.2% smaller. In the measured cell, the relaxed fractional coordinates put every atom but H within 0.14 Å of its measured place, and every H within 0.29 Å. A measured place of H is often rough, above all where it was found with X-rays, which hardly see H and put it too near the atom that it is bonded to.", "Measured: volume 8.70 Å³/atom (diffraction)."], "structure": {"cell": {"a": 7.967, "b": 8.691, "c": 8.86, "alpha": 93.07, "beta": 93.03, "gamma": 108.99}, "sites": [["C", "2i", 0.1175, 0.2183, 0.0445], ["C", "2i", 0.132, 0.3846, 0.1145], ["C", "2i", 0.1565, 0.2025, 0.5732], ["C", "2i", 0.1769, 0.3657, 0.6535], ["H", "2i", 0, 0.3816, 0.1464], ["H", "2i", 0.0191, 0.1822, 0.9476], ["H", "2i", 0.0289, 0.1555, 0.5075], ["H", "2i", 0.0629, 0.352, 0.7222], ["H", "2i", 0.0788, 0.127, 0.1273], ["H", "2i", 0.1647, 0.1142, 0.6539], ["H", "2i", 0.1776, 0.4772, 0.0327], ["H", "2i", 0.1757, 0.4545, 0.5705], ["H", "2i", 0.23, 0.7482, 0.5279], ["H", "2i", 0.2779, 0.1084, 0.404], ["H", "2i", 0.2827, 0.5338, 0.2838], ["H", "2i", 0.2845, 0.1038, 0.9472], ["H", "2i", 0.2944, 0.3009, 0.3882], ["H", "2i", 0.3236, 0.8308, 0.028], ["H", "2i", 0.3341, 0.301, 0.9116], ["H", "2i", 0.3862, 0.5382, 0.7545], ["H", "2i", 0.388, 0.2457, 0.0839], ["H", "2i", 0.4233, 0.2546, 0.5237], ["P", "2i", 0.3469, 0.853, 0.2777], ["P", "2i", 0.3438, 0.8542, 0.7483], ["O", "2i", 0.1843, 0.7785, 0.6263], ["O", "2i", 0.2141, 0.9406, 0.2782], ["O", "2i", 0.2565, 0.4206, 0.2427], ["O", "2i", 0.2732, 0.9053, 0.8902], ["O", "2i", 0.3409, 0.418, 0.7444], ["O", "2i", 0.3285, 0.721, 0.3868], ["O", "2i", 0.3613, 0.7764, 0.1171], ["O", "2i", 0.4551, 0.7458, 0.7663], ["O", "2i", 0.456, 0.018, 0.6727], ["N", "2i", 0.2923, 0.2186, 0.9933], ["N", "2i", 0.2988, 0.2187, 0.4677]], "relaxed_in": "r²SCAN+rVV10", "before_relaxation": {"source": "a measured one from the Crystallography Open Database", "space_group": "P-1", "cell": {"a": 8.151, "b": 8.772, "c": 9.003, "alpha": 94.14, "beta": 93.16, "gamma": 107.82}, "sites": [["C", "2i", 0.122, 0.219, 0.0494], ["C", "2i", 0.1317, 0.384, 0.1202], ["C", "2i", 0.1582, 0.21, 0.5689], ["C", "2i", 0.1751, 0.3713, 0.6512], ["H", "2i", 0.012, 0.374, 0.141], ["H", "2i", 0.044, 0.198, 0.964], ["H", "2i", 0.05, 0.17, 0.506], ["H", "2i", 0.064, 0.354, 0.712], ["H", "2i", 0.093, 0.128, 0.125], ["H", "2i", 0.156, 0.126, 0.637], ["H", "2i", 0.162, 0.458, 0.048], ["H", "2i", 0.188, 0.452, 0.584], ["H", "2i", 0.239, 0.773, 0.546], ["H", "2i", 0.272, 0.123, 0.411], ["H", "2i", 0.284, 0.527, 0.277], ["H", "2i", 0.289, 0.116, 0.956], ["H", "2i", 0.304, 0.3, 0.409], ["H", "2i", 0.312, 0.822, 0.045], ["H", "2i", 0.336, 0.298, 0.943], ["H", "2i", 0.355, 0.526, 0.769], ["H", "2i", 0.367, 0.229, 0.077], ["H", "2i", 0.408, 0.259, 0.532], ["P", "2i", 0.3464, 0.857, 0.2737], ["P", "2i", 0.3492, 0.8588, 0.7492], ["O", "2i", 0.1983, 0.7902, 0.6243], ["O", "2i", 0.2198, 0.9473, 0.2783], ["O", "2i", 0.2525, 0.4214, 0.2475], ["O", "2i", 0.2766, 0.9077, 0.8877], ["O", "2i", 0.3276, 0.4186, 0.75], ["O", "2i", 0.3322, 0.7293, 0.3804], ["O", "2i", 0.353, 0.7768, 0.1147], ["O", "2i", 0.4547, 0.748, 0.7657], ["O", "2i", 0.4611, 0.0204, 0.6822], ["N", "2i", 0.2927, 0.2187, 0.9988], ["N", "2i", 0.3031, 0.2232, 0.4715]]}}, "notes_on_the_results": {"notes": ["DFT reaches this structure both by itself and after a learned potential has taken the relaxation's first steps. No distortion of lower symmetry was looked for, except any that an order of spins or orbitals brings, so the crystal may be unstable against one.", "Its volume ends 5% smaller than in the measured structure from which it began. The calculation leaves out thermal and zero-point expansion.", "Through its 4 O, each P shares a corner with 1 P (P–O–P 130°). That count leaves out C and N.", "The strongest bonds, judged by their lengths, form separate C₂H₈ON and H₂P₂O₇ groups, and the shortest contact between those is H–O at 1.51 Å. That joins two of one kind of part, and not parts of different kinds. Between atoms other than H it is O–O at 2.53 Å.", "The relaxed crystal is itself among the listed phases, and the Materials Project or the COD lists a sample in its space group.", "No moments survive from a start with parallel spins.", "The band gap is direct, at Γ."]}, "run_times": {"relaxation_and_ground_state": ["The learned potential PET-MAD, first guess at the structure, which DFT may not use (70 atoms): 48 s on 4 vCPUs (AMD EPYC).", "r²SCAN+rVV10 single point, 2 runs (70 atoms, 18 k-points, spin-polarised): 9 to 51 s each on 16 vCPUs (AMD EPYC).", "r²SCAN+rVV10 relaxation, 4 runs (70 atoms): from 13 s (12 k-points, 6 steps) to 75 s (12 k-points, 11 steps) on 16 vCPUs, summing to 2.8 min.", "r²SCAN+rVV10 single point with band energies, 2 runs (70 atoms, 18 k-points): 25 s (bands at 7 k-points) and 96 s (bands at 106 k-points) on 16 vCPUs (Intel Xeon).", "Together these used 96 vCPU-minutes."]}}